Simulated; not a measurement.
{"formula": "YPd6In", "space_group": "P4/mmm", "property": "orbital make-up of the electronic states", "method": {"name": "r²SCAN, with Löwdin's projections of the states", "program": "our DFT code", "known_error": "In our tests on 61 crystals, our DFT code and VASP agreed within 0.05 eV on a centre and 1 point on a share nine times in ten, but another choice of orbitals often changes a share by 10 to 60% of itself, and typically moves a centre by 0.1 eV, or by 0.3 for an early metal's d and 0.7 for a metal's p."}, "notes": ["Our DFT code projects the states on free atoms' orbitals, made orthogonal by Löwdin's method, and our own script averages over energy, so counts and shares are approximate.", "A shell's centre is the mean energy of the middle 80% of its filled states, over all its element's atoms, and its marks are the means around their 10% and 90% points. Its count includes its share of the bonds, so a formally empty shell has one too.", "Energies are from the Fermi level, and states are counted down to −12 eV, or −17 for Y 4d, In 5s and In 5p. A shell may have gaps between its marks, so its centre is a mean and needn't be a level. Weight in a distant band can pull a mark far out, and the centre too.", "Densities of states are of both spins, and are converged to about 5%, except beside narrow peaks and in dips. Those at the Fermi level are averaged over about 0.1 eV, so beside a steep edge they take in its tail.", "The rest of the states lies in shells that aren't named, such as most elements' outer s, or in no orbital, as between the atoms. Most metals' empty p shells aren't projected on, so their neighbours' counts and shares take in part of that weight.", "The d shell of Y is wide enough to take in part of the neighbours' states, so its weight in the filled states and at the Fermi level can be too high.", "These states are calculated without spin–orbit coupling, which would split In 5p."], "structure": {"cell": {"a": 4.054, "c": 8.082}, "sites": [["Y", "1a", 0, 0, 0], ["Pd", "1c", 0.5, 0.5, 0], ["Pd", "1d", 0.5, 0.5, 0.5], ["Pd", "4i", 0, 0.5, 0.2576], ["In", "1b", 0, 0, 0.5]], "relaxed_in": "r²SCAN", "starting_structure": "a calculated one from the Alexandria database"}, "values": {"filled_shells": {"Y 4d": {"electrons_per_atom": 2.0, "centre_eV": -2.57, "lower_mark_eV": -4.3, "upper_mark_eV": -0.5}, "Pd 4d": {"electrons_per_atom": 9.3, "centre_eV": -2.44, "lower_mark_eV": -4.0, "upper_mark_eV": -0.8}, "In 5s": {"electrons_per_atom": 1.2, "centre_eV": -5.47, "lower_mark_eV": -7.6, "upper_mark_eV": -0.4}, "In 5p": {"electrons_per_atom": 1.8, "centre_eV": -3.68, "lower_mark_eV": -5.2, "upper_mark_eV": -1.3}}, "states_at_the_fermi_level_per_eV_per_atom": 0.64, "mean_states_per_eV_per_atom_in_ranges_from_the_fermi_level": {"−1.5 to 0 eV": 1.31, "−0.3 to 0 eV": 1.03, "0 to 0.3 eV": 0.31, "0 to 1.5 eV": 0.2}, "shares_at_the_fermi_level_percent": {"Pd 4d": 70, "Y 4d": 8, "In 5s": 5, "In 5p": 3, "the rest": 14}, "states_at_the_fermi_level_per_eV_per_atom_of_its_element": {"Y 4d": 0.42, "Pd 4d": 0.6, "In 5s": 0.23, "In 5p": 0.15}}, "ground_state": {"method": "r²SCAN", "program": "our DFT code", "energy_above_hull_meV_per_atom": 14, "magnetic_order": "none"}, "notes_on_the_results": {"notes": ["Within 1.5 eV of the Fermi level the density of states, per eV and atom and averaged over about 0.1 eV, is highest (2.46) at the lower end of that range. Within 1.5 eV of the Fermi level it is lowest (0.13) at +0.80 eV."]}, "run_times": {"this_property": ["Our DFT code, r²SCAN single point with density of states (8 atoms, 405 k-points, 2,048-point k-mesh for the density of states): 44 s on 4 vCPUs (AMD EPYC)."]}}